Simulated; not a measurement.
{"formula": "Cu3SnBr2F6", "space_group": "C2/m", "property": "electric field gradients and quadrupole couplings", "method": {"name": "r²SCAN+U (U = 3 eV on Cu)", "program": "dft", "known_error": "In our tests on 74 crystals, none a known magnet or with a U, 83 quadrupole couplings lay typically 10% from the measured ones, but small ones can be far off, and in four salts with nearly degenerate d orbitals Fe's Mössbauer splittings were mostly 1.6 to 3 times too large."}, "notes": ["The gradients are for atoms at rest. Vzz is the tensor's principal value of largest size. A coupling is the size of eQVzz/h, for the isotope's tabulated quadrupole moment Q (Stone, IAEA, INDC(NDS)-0833, 2021). A site's number counts its element's sites in the structure's order.", "Spin–orbit coupling is left out, which can move the gradients at and beside Sn. In our tests it moved some heavy elements' by next to nothing, and Bi's in Bi₂Se₃ by over half.", "The gradients are those of the magnetic state, whose order, uneven filling of the orbitals or slight distortion can give a site a gradient or an asymmetry that the structure's symmetry forbids. Where it makes a site's atoms differ, the largest is given. An NQR line leaves out the hyperfine field of that order, which would split it.", "The remaining notes are on the crystal's structure and ground state.", "r²SCAN+U can choose the wrong magnetic order, or give one to a crystal that really has none."], "caution": "Some of these results are doubtful; see the notes after them.", "values": {"sites": {"Cu1": {"Vzz_1e21_V_per_m2": -21.7, "asymmetry": 0.01, "Vzz_axis": "at 88° to its shortest bond (to F)", "isotope": "63Cu", "quadrupole_coupling_size_MHz": 116, "highest_NQR_line_MHz": 57.8}, "Cu2": {"Vzz_1e21_V_per_m2": -7.56, "asymmetry": 0.81, "Vzz_axis": "towards a neighbouring Br", "isotope": "63Cu", "quadrupole_coupling_size_MHz": 40.2, "highest_NQR_line_MHz": 22.2}, "Sn": {"Vzz_1e21_V_per_m2": -13.4, "asymmetry": 0.07}, "Br": {"Vzz_1e21_V_per_m2": 18.8, "asymmetry": 1.0, "isotope": "79Br", "quadrupole_coupling_size_MHz": 141, "highest_NQR_line_MHz": 81.1}, "F1": {"Vzz_1e21_V_per_m2": 14.6, "asymmetry": 0.09}, "F2": {"Vzz_1e21_V_per_m2": 15.6, "asymmetry": 0.1}}}, "structure": {"cell": {"a": 16.09, "b": 5.545, "c": 5.3, "beta": 101.93}, "sites": [["Cu", "2a", 0, 0, 0], ["Cu", "4f", 0.25, 0.25, 0.5], ["Sn", "2d", 0, 0.5, 0.5], ["Br", "4i", 0.1833, 0, 0.1741], ["F", "4i", 0.3824, 0, 0.5269], ["F", "8j", 0.026, 0.2441, 0.7709]], "relaxed_in": "r²SCAN+U (U = 3 eV on Cu)", "starting_structure": "a calculated one from the Alexandria database"}, "ground_state": {"method": "r²SCAN+U", "program": "dft", "energy_above_hull_meV_per_atom": 77, "magnetic_order": "ferromagnetic", "kind_of_order_is_decided_in_this_method": false}, "notes_on_the_results": {"notes": ["By Löwdin's projections, Cu1's d orbitals hold 9.17 electrons, and dxy + dx²−y² − (dxz + dyz)/2 − dz² is −0.76, with z along the axis of Vzz; Cu2's d orbitals hold 9.87 electrons, and dxy + dx²−y² − (dxz + dyz)/2 − dz² is +0.10, with z along the axis of Vzz. These counts move charge from anions to cations, so they compare only between sites with like neighbours, and to about 0.03 electron. A positive imbalance makes Vzz more positive, but uneven p orbitals, which aren't counted, often outweigh it.", "At Sn, Br, F1 and F2, a coarser mesh of k-points may change the gradient by up to a quarter, or by 0.04 × 10²¹ V/m² where it is small.", "Where the asymmetry is near 1, Vzz's sign and axis say little.", "The remaining notes are on the crystal's structure and ground state.", "The crystal's relaxation moved far from the starting structure.", "The magnetic order is undecided, since the lowest states are too close to rank with confidence.", "The electrons with a U may settle in several states, and this is the lowest that a search found in this cell.", "The crystal comes out as a metal with its U, which suits insulators: a U favours moments, and an order of charges or orbitals that would open a gap can be missed."]}, "run_times": {"this_property": ["r²SCAN+U single point with electric field gradients, 4 runs (12 atoms, spin-polarised): from 1.7 min (432 k-points) to 4.7 min (864 k-points) on 16 vCPUs (Intel Xeon), summing to 11 min.", "r²SCAN+U single point, 2 runs (12 atoms, 480 k-points, spin-polarised): 1.8 to 3.1 min each on 16 vCPUs (Intel Xeon).", "Together these used 4.2 vCPU-hours."]}}